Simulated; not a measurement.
{"formula": "CsErCdTe3", "space_group": "Cmcm", "property": "point defect", "of": {"defect": "In on Cd's site"}, "method": {"name": "HSE06 supercell at one k-point, with the atoms held where r²SCAN+rVV10 left them after a search in PBEsol, and corrected for its size", "program": "VASP 6.6.1, with our DFT code for the band gap and the permittivities, and pydefect 0.10.1 for the correction"}, "notes": ["Charges from +1 to −1 were calculated, in a supercell of 48 atoms whose images lie 10.7 Å apart. There, at one mean-value k-point, away from Γ, VASP relaxed eleven defect structures with PBEsol, and then, with r²SCAN+rVV10, the best at each charge that the defect held. A relaxation stops, often at its first step in the second functional, once it is predicted to gain under 4 meV more in the first or 8 meV in the second, and that gain is counted. One that runs out of steps may have up to 50 meV left. The size correction (after Kumagai and Oba) uses a static permittivity of 7.3 to 14.3 by axis.", "Only the nearest neighbours are listed, so longer bonds may be left out.", "The remaining notes are on the crystal's structure and ground state.", "Er is calculated as trivalent, with its 4f electrons held in the core, so their moment and levels are left out. Its PAW file is pslibrary's, regenerated with an added f projector that was set by agreement with VASP.", "The gap in r²SCAN+rVV10 is typically 20 to 30% too narrow, by our tests.", "With spin–orbit coupling a gap in r²SCAN+rVV10 is usually too narrow, so it needn't be nearer the real one than the gap without.", "The ground state's values with spin–orbit coupling are our DFT code's without it, plus the changes that VASP finds in r²SCAN, since our DFT code can't add it with our PAW files that hold 4f electrons in the core."], "caution": "Some of these results are doubtful; see the notes after them.", "values": {"host_band_gap_eV": 2.2, "stable_charges": null, "transition_levels": [{"charges": "+1/-1", "above_valence_band_eV": null, "below_conduction_band_eV": null}]}, "structure": {"cell": {"a": 4.465, "b": 16.732, "c": 11.707}, "sites": [["Cs", "4c", 0, 0.2511, 0.25], ["Er", "4a", 0, 0, 0], ["Cd", "4c", 0, 0.5416, 0.25], ["Te", "4c", 0, 0.9362, 0.25], ["Te", "8f", 0, 0.3762, 0.5435]], "relaxed_in": "r²SCAN+rVV10", "starting_structure": "a measured one from the Crystallography Open Database"}, "ground_state": {"method": "r²SCAN+rVV10", "program": "our DFT code", "energy_above_hull_meV_per_atom": 0, "magnetic_order_without_4f_moments": "none"}, "notes_on_the_results": {"notes": ["VASP then ran HSE06 on four of the defect's structures and on the perfect cell, with the atoms held. Those are the states that were stable in r²SCAN or might become so, and the hybrid hasn't tested any other charge. The valence-band top is the perfect cell's highest level, moved by r²SCAN's step from its k-point to the true top, and the gap of 2.2 eV is HSE06's by our DFT code. These values leave out spin–orbit coupling, which narrows the ground state's gap by 0.26 eV. The 4f electrons of Er are held in the core, so any band edge, level or trapping that they would bring is left out.", "As the Fermi level rises through the gap, the defect's charge seems to go from +1 to −1. (+1/−1) isn't settled: at a charge of 0, the study in r²SCAN, with self-interaction taken out, traps its electron, and the hybrid binds it less than that study does, and by under 0.6 eV if at all, on a structure from that study. Whatever that state's energy, the charges +1 and −1 cross 1.74 eV above the valence-band top and 0.46 eV below the conduction-band bottom, so the donor level is at least that deep. The charge of −1 may not be stable at all, since the state at a charge of 0 may lie lower.", "Counting from the valence-band top, the study from r²SCAN+rVV10's energies, in the same gap, has (+1/0) at 1.51 eV; (0/−1) unsettled at 1.80 eV. That study's energy at a charge of 0 isn't plain r²SCAN's, whose self-interaction tends to spread a carrier. The trapped electron's energy is taken from its orbital, as calculated in the same structure without that carrier. Not all of that study's levels are settled.", "At a charge of +1, it has 4 Te at 2.77 to 2.83 Å, where Cd had 4 Te at 2.78 to 2.85 Å. At a charge of −1, it has 4 Te at 2.90 to 3.12 Å and 1 Er at 3.10 Å, where Cd had 4 Te at 2.78 to 2.85 Å, and lies 0.5 Å off the site.", "With self-interaction taken out, the study in r²SCAN traps an electron 0.69 eV from the conduction-band bottom, at a charge of 0. Methods can differ by half an eV or more on such a carrier, even on one structure.", "These further numbers aren't settled. A state at a charge of 0 isn't counted, since a carrier is bound less than in r²SCAN with its self-interaction taken out. If it is counted, then by HSE06's own states, at +1, 0 and −1, the metastable (+1/0) lies 0.36 eV below the conduction-band bottom.", "The remaining notes are on the crystal's structure and ground state.", "The ground state's band edges weren't searched for again with spin–orbit coupling, so its gap with that may be too wide."], "on_the_method": {"known_error": "Twenty donors' levels were 0.13 eV from measured ones on average, but the eight deeper than 0.1 eV were 0.3 off and the worst 1.2."}}, "run_times": {"this_property": ["Our DFT code, r²SCAN single point, 2 runs (12 atoms): 7 s (24 k-points) and 13 s (120 k-points) on 4 vCPUs (AMD EPYC).", "Our DFT code, r²SCAN single point with band energies (12 atoms, 24 k-points, bands at 48 k-points): 9 s on 16 vCPUs (AMD EPYC).", "Our DFT code, r²SCAN single point with band energies, 2 runs (12 atoms): 7 s (24 k-points, bands at 8 k-points) and 11 s (81 k-points, bands at 4 k-points) on 4 vCPUs (AMD EPYC).", "Our DFT code, HSE06 single point with band energies (12 atoms, 24 k-points, bands at 1 k-point): 2.1 min on 16 vCPUs (Intel Xeon).", "Our DFT code, r²SCAN DFPT Γ-point phonons, permittivity and Born charges with their ground state (12 atoms, 48 k-points, 256-point k-mesh for the field's response in a reduced basis): 13 min on 16 vCPUs (Intel Xeon).", "pydefect, finite-size charge corrections, 16 runs: 2 to 4 s each on 4 vCPUs (AMD EPYC), summing to 48 s.", "Its runs, timed or not, include those on the perfect crystal, and the semilocal search for the defect's structures."]}}